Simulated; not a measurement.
{"formula": "W2CrFe3", "space_group": "R-3m", "property": "altermagnetism and spin splitting", "method": {"name": "r²SCAN", "program": "dft", "known_error": "Its classing of a given order agreed with a second analysis for all 137 antiferromagnets in our tests, so it is as sure as the calculated order and structure."}, "notes": ["The values leave out spin–orbit coupling.", "The remaining notes are on the crystal's structure and ground state.", "r²SCAN puts the magnetic metals Cr, Fe and Co too low in energy beside many of their compounds, so one that has been made can seem unstable, most of all where that element is among its competing phases.", "r²SCAN can give a metal moments that are too large, or that the real one lacks, and can choose the wrong order."], "structure": {"cell": {"a": 4.75, "c": 11.647}, "sites": [["W", "6c", 0, 0, 0.3731], ["Cr", "3a", 0, 0, 0], ["Fe", "9d", 0.5, 0, 0.5]], "relaxed_in": "r²SCAN", "starting_structure": "a calculated one from the Alexandria database"}, "values": {"is_altermagnet": false, "largest_spin_moment_within_a_sphere_μB": 2.24}, "ground_state": {"method": "r²SCAN", "program": "dft", "energy_above_hull_meV_per_atom": 196, "magnetic_order": "antiferromagnetic"}, "notes_on_the_results": {"notes": ["In the calculated order, spins are parallel out to 2.37 Å, and opposed in half of the Fe–Fe pairs at 4.12 Å and in half at 4.75 Å. The real crystal's pattern can be another.", "It isn't an altermagnet, since a translation takes one spin's atoms to the other's, which makes the two spins' bands the same at every k-point. None of the orders that were searched is one."]}}